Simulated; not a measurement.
{"formula": "RuAs", "space_group": "Pnma", "property": "altermagnetism and spin splitting", "method": {"name": "r²SCAN", "program": "dft", "known_error": "Its classing of a given order agreed with a second analysis for all 137 antiferromagnets in our tests, so it is as sure as the calculated order and structure."}, "notes": ["The remaining notes are on the crystal's structure and ground state.", "r²SCAN can give a metal moments that are too large, or that the real one lacks, and can choose the wrong order."], "caution": "The crystal's structure or ground state is in some doubt; see the notes after the results.", "structure": {"cell": {"a": 5.734, "b": 3.344, "c": 6.347}, "sites": [["Ru", "4c", 0.0029, 0.25, 0.2044], ["As", "4c", 0.3036, 0.25, 0.9303]], "relaxed_in": "r²SCAN", "starting_structure": "a calculated one from the Materials Project"}, "values": {"is_altermagnet": false, "largest_spin_moment_within_a_sphere_μB": 0.32, "best_other_order_less_best_altermagnet_meV_per_magnetic_atom": -9.7}, "ground_state": {"method": "r²SCAN", "program": "dft", "energy_above_hull_meV_per_atom": 32, "magnetic_order": "antiferromagnetic"}, "notes_on_the_results": {"notes": ["In the calculated order, spins are parallel out to 2.92 Å, and opposed in all of the Ru–Ru pairs at 3.09 Å and in none at 3.34 Å. The real crystal's pattern can be another.", "It isn't an altermagnet, since an inversion takes one spin's atoms to the other's, which makes the two spins' bands the same at every k-point. Of the orders that were searched, the best altermagnet lies 9.7 meV per Ru higher. That compares the best order of each sort on the structure and k-points of the search's rougher runs, and so leaves out what each gains by relaxing.", "The remaining notes are on the crystal's structure and ground state.", "The ground state leaves out spin–orbit coupling, which is strong on Ru, and can change or remove the moments, and with them the order and any gap."]}}